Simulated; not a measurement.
{"formula": "RaB2C2", "space_group": "I4/mcm", "property": "relaxed structure and formation energy", "method": {"name": "r²SCAN", "program": "dft", "known_error": "On alloys and other crystals with few anions or none in our tests, it missed measured formation enthalpies by 0.05 eV per atom and volumes by 1.5% on average."}, "notes": ["A learned potential took the relaxation's first steps, and DFT finished it. No distortion of lower symmetry was looked for, except any that an order of spins or orbitals brings, so the crystal may be unstable against one.", "The values with spin–orbit coupling rest on a further run, with no atom moved. All the others leave it out.", "The hull is built from a list of measured and predicted phases of these elements, in the same method. Most of those were relaxed by a learned potential and then loosely by DFT, which in a few left the potential's cell as it was.", "The formation energy is relative to bcc Ra, α-rhombohedral B and graphite.", "Our list of phases has no other structure of this formula, so none was compared.", "Nearly all the compounds of Ra from which the hull is built are copies of like elements' compounds, so a missing competing phase is likelier than usual.", "Radium has no stable isotope, so this crystal is radioactive."], "caution": "Some of these results are doubtful; see the notes after them.", "structure": {"cell": {"a": 5.443, "c": 9.463}, "sites": [["Ra", "4a", 0, 0, 0.25], ["B", "8h", 0.1405, 0.6405, 0], ["C", "8h", 0.343, 0.843, 0]], "relaxed_in": "r²SCAN", "before_relaxation": {"source": "a calculated one, made by putting other elements into a structure from the Materials Project or the Crystallography Open Database, with its cell estimated from like compounds, by learned potentials and a fit to DFT's volumes", "space_group": "I4/mcm", "cell": {"a": 5.387, "c": 9.695}, "sites": [["Ra", "4a", 0, 0, 0.25], ["B", "8h", 0.1403, 0.6403, 0], ["C", "8h", 0.3424, 0.8424, 0]]}}, "values": {"formation_energy_eV_per_atom": -0.187, "energy_above_hull_meV_per_atom": 48, "cohesive_energy_eV_per_atom": 6.0, "band_gap_eV": 0.13, "gap_is_direct": false, "least_direct_gap_eV": 0.38, "density_g_per_cm3": 6.44, "volume_Å3_per_atom": 14.02, "magnetic_order": "none", "formation_energy_with_spin_orbit_eV_per_atom": -0.189, "band_gap_with_spin_orbit_eV": 0.13, "least_direct_gap_with_spin_orbit_eV": 0.37, "dimensions_of_bonding": 3, "is_polar": false, "nearest_neighbours_Å": {"B–C": 1.56, "Ra–C": 3.13}, "neighbours": {"Ra": "8 C at 3.13 Å", "B": "3 C (1 at 1.56 and 2 at 1.62 Å)", "C": "3 B (1 at 1.56 and 2 at 1.62 Å) and 4 Ra at 3.13 Å"}, "shortest_distances_of_other_pairs_Å": {"Ra–B": 3.16, "Ra–Ra": 3.85}, "lowest_mixture_of_other_formulas": [{"formula": "RaB6", "space_group": "Pm-3m", "share_of_atoms": 0.467, "formation_energy_eV_per_atom": -0.407, "structure_is_by_analogy": true}, {"formula": "RaC6", "space_group": "P6_3/mmc", "share_of_atoms": 0.467, "formation_energy_eV_per_atom": -0.095, "structure_is_by_analogy": true}, {"formula": "Ra", "share_of_atoms": 0.067}], "energy_above_that_mixture_meV_per_atom": 48}, "notes_on_the_results": {"notes": ["With a gap as narrow as this crystal's, r²SCAN can put the wrong valley lowest, as it does in Ge.", "Through its 8 C, Ra shares faces with 2 Ra, edges with 4 Ra and 8 B, and corners with 8 Ra and 8 B. Through its 3 C, B shares edges with 4 Ra and 1 B, and corners with 4 Ra and 4 B (B–C–B 138°).", "The relaxed crystal is itself among the listed phases, one built by analogy with a form of CaB₂C₂.", "No moments survive from a start with parallel spins.", "The band gap is indirect, from a point near k = (0.5, 0, 0) to the zone-boundary point k = (0, 0, 1). The least direct gap lies at the zone-boundary point k = (0, 0, 1). Here k is in the reciprocal axes of the conventional cell.", "In r²SCAN, a gap as narrow as this crystal's is often half the real one, or less."]}, "run_times": {"relaxation_and_ground_state": ["r²SCAN single point, 5 runs (10 atoms): from 5 s (5×5×5 k-mesh, light settings) to 20 s (75 k-points, spin-polarised) on 4 vCPUs (Intel Xeon), summing to 57 s.", "r²SCAN relaxation (10 atoms, 147 k-points, 6 steps): 40 s on 4 vCPUs (Intel Xeon).", "r²SCAN single point with band energies, 3 runs (10 atoms, 200 k-points): from 9 s (bands at 17 k-points) to 18 s (bands at 91 k-points) on 4 vCPUs (Intel Xeon), summing to 36 s.", "r²SCAN+SOC single point with band energies (10 atoms, 5×5×5 k-mesh, bands at 10 k-points): 10 s on 16 vCPUs (Intel Xeon).", "Together these used 12 vCPU-minutes."]}}